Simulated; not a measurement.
{"formula": "Ni2B", "space_group": "I4/mcm", "property": "an error bar on a formation energy", "method": {"name": "BEEF-vdW's ensemble, starting from the crystal as relaxed in r²SCAN", "program": "VASP 6.6.1", "settings": {"compare": "elements"}, "run_in": "BEEF-vdW", "as_run": ["Energies in BEEF-vdW, by VASP. Each spread is one standard deviation over its ensemble of functionals, with the structures and densities held.", "The crystal was relaxed again in BEEF-vdW, without spin, as its ground state had no moments, and its volume grew by 4.6%."], "by_quantity": ["formation energy: BEEF-vdW, with its ensemble's spread"], "in_general": "The crystal, its elements and competing phases are relaxed in BEEF-vdW, a trained functional with an ensemble of variants (Wellendorff et al., 2012). Of our 124 nonmagnetic compounds, 65% had a measured enthalpy within one spread. BEEF-vdW's formation enthalpies were 0.18 eV per atom too shallow for insulators, 0.12 for carbides, nitrides and borides, and about right for intermetallics. The spread misses errors that all variants share, as in NiO. VASP gives the energies, their parts, forces and stresses, and ASE makes the ensemble's members from the parts. Our own scripts step the structures to their minima, take differences between phases, and work out the members' spread and shares."}, "notes": ["Energies in BEEF-vdW, by VASP. Each spread is one standard deviation over its ensemble of functionals, with the structures and densities held.", "It wasn't set against any competing phase."], "structure": {"cell": {"a": 4.927, "c": 4.215}, "sites": [["Ni", "8h", 0.169, 0.669, 0], ["B", "4a", 0, 0, 0.25]], "relaxed_in": "r²SCAN", "starting_structure": "a measured one from the Crystallography Open Database"}, "values": {"formation_energy_in_BEEF-vdW_in_eV_per_atom": -0.253, "spread_of_the_formation_energy_over_BEEF-vdW's_ensemble_in_eV_per_atom": 0.093}, "notes_on_the_results": {"notes": ["The crystal was relaxed again in BEEF-vdW, without spin, as its ground state had no moments, and its volume grew by 4.6%.", "Formation energy: −0.253 eV per atom, with a spread of 0.093, from ferromagnetic fcc Ni (space group Fm-3m) and α-rhombohedral B (space group R-3m)."], "on_the_method": {"uncertainty_of_the_calculation": {"formation energy": "0.09 eV per atom"}}}, "run_times": {"this_calculation": ["VASP, BEEF-vdW single point, 2 runs (6 atoms): 15 s (5×5×5 k-mesh, light settings) and 58 s (864 k-points) on 16 vCPUs.", "The learned potential PET-OMat, finite-difference Hessian to precondition DFT's relaxation, 2 runs (6 atoms): 12 to 14 s each on 4 vCPUs (AMD EPYC).", "VASP, BEEF-vdW relaxation, 2 runs (6 atoms): 2.0 min (360 k-points, 4 steps) and 2.9 min (864 k-points, 3 steps) on 16 vCPUs (AMD EPYC).", "VASP, BEEF-vdW single point with its error ensemble, 3 runs: from 36 s (12 atoms, 6×6×6 k-mesh) to 65 s (6 atoms, 864 k-points) on 16 vCPUs (AMD EPYC), summing to 2.4 min.", "Together these used 2.3 vCPU-hours."]}}